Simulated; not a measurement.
{"formula": "YbZnSn", "space_group": "P6_3mc", "property": "Mössbauer parameters", "of": {"nucleus": "119Sn"}, "method": {"name": "r²SCAN", "program": "dft", "known_error": "In our tests its isomer shifts missed 27 measured ones by 0.12 mm/s on average, and its splittings were typically a quarter off, and too large for tin(II)."}, "notes": ["The parameters are for atoms at rest. Velocities are for the γ ray of 23.87 keV. The splitting has the sign of eQVzz, for the excited level's tabulated quadrupole moment Q of −132 mb (Stone, IAEA, INDC(NDS)-0833, 2021).", "The isomer shift is against CaSnO₃ or SnO₂, from the density at the nucleus by a straight line that is fitted to the measured shifts of 27 sites. How well it ranks similar crystals hasn't been tested.", "Spin–orbit coupling is left out, which can move the gradients at and beside Yb and Sn. In our tests it moved some heavy elements' by next to nothing, and Bi's in Bi₂Se₃ by over half.", "The remaining notes are on the crystal's structure and ground state.", "r²SCAN binds trivalent Yb too weakly, by about 0.6 eV for each Yb atom beyond its usual error, and divalent YbCl₂ by 0.4, in our tests against measurement. It also puts Yb's filled 4f levels too high, which narrows the gap of a compound of divalent Yb or closes it."], "caution": "The crystal's structure or ground state is in some doubt; see the notes after the results.", "values": {"sites": {"Sn": {"isomer_shift_mm_per_s": 1.74, "quadrupole_splitting_mm_per_s": -0.23, "Vzz_1e21_V_per_m2": 2.75, "asymmetry": 0, "Vzz_axis": "along c (towards a neighbouring Zn)"}}}, "structure": {"cell": {"a": 4.626, "c": 7.368}, "sites": [["Yb", "2a", 0, 0, 0], ["Zn", "2b", "1/3", "2/3", 0.1885], ["Sn", "2b", "1/3", "2/3", 0.7751]], "relaxed_in": "r²SCAN", "starting_structure": "a measured one from the Crystallography Open Database"}, "ground_state": {"method": "r²SCAN", "program": "dft", "energy_above_hull_meV_per_atom": 0, "magnetic_order": "none"}, "notes_on_the_results": {"notes": ["By Löwdin's projections, Sn's valence shell holds 1.28 s and 3.38 p electrons, of which the p orbital along the axis of Vzz holds 1.10 electrons, and the two across it 1.14 each on average. These counts move charge from anions to cations, so they compare only between sites with like neighbours, and to about 0.03 electron. In our tests an imbalance of under 0.2 electron followed the gradient poorly. In a few test crystals an s electron was worth about +3.6 mm/s of shift, and a p electron −0.4.", "The remaining notes are on the crystal's structure and ground state.", "Learned potentials relaxed some other structures of this formula and put them higher, and DFT didn't calculate them, so one may still be lower.", "Spin–orbit coupling takes the ground state's density of states at the Fermi level from 0.30 to 2.35 per eV per atom. So large a change may come from a sharp peak, and is then unreliable."]}, "run_times": {"this_property": ["r²SCAN single point with electric field gradients, 2 runs (6 atoms): 43 s (1,764 k-points) and 69 s (3,300 k-points) on 4 vCPUs (AMD EPYC).", "r²SCAN single point (6 atoms, 847 k-points): 25 s on 4 vCPUs (AMD EPYC).", "Together these used 9.1 vCPU-minutes."]}}